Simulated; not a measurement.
{"fragment": "Ta(HBr)(NH)Br2", "formula": "TaH2NBr3", "face": "ε-TaN(10-11)", "about": "Part of a network of reactions for the thermal atomic layer deposition of TaN on itself. The slab was cut from the crystal at rev-vdW-DF2's lattice (a = 5.210, c = 2.913 Å), and is 9.2 Å thick, with its lowest 58% of atoms held and N outermost. In rev-vdW-DF2 it had the lowest surface energy of 12 endings with the film's own formula, of 4 low-index faces that aren't polar, each in its smallest cell. In rev-vdW-DF2's tests of this slab with Cl, CO and an adatom, a finer k-mesh than the energies' moved an energy of adsorption by up to 0.02 eV (0.7%), a wider cell (where the site was the same) by 0.006 eV (0.3%), and more held layers by 0.03 eV (1.1%), where the percentages are of those energies' mean size. Vibrations are taken on a rigid slab, so by the reduced mass the stretch of a bond to one of its N, other than H's, can be a quarter or more too low. The film is taken to be this form of the crystal, though it may grow in another, or be amorphous.", "method": "Plane-wave PAW DFT. rev-vdW-DF2 made the structures and vibrations, from starts that learned potentials proposed, and r²SCAN+rVV10, optB88-vdW and RPBE are single points on those structures. optB88-vdW is close kin to rev-vdW-DF2, so their agreement shows little, and RPBE has no dispersion, so it binds large fragments too weakly. A star marks what is adsorbed. Each fragment is alone in its cell on a clean face, where a film that grows is crowded and rough. Energies are electronic, with no zero-point energy unless they say so. The slab is Ta48N48, with its lowest 56 atoms held, in a cell of 1.12 nm² by 27.5 Å, with a dipole correction. Its k-mesh is 2×2 shifted for structures and 3×3 shifted for energies, which are extrapolated from a Gaussian smearing of 0.2 eV. Each energy had a search for lower electronic states. rev-vdW-DF2's also tested for a magnet, and the other methods have spin only where it found one. Free molecules and solids were relaxed in rev-vdW-DF2 too, in cells and meshes of their own, and each method has one cutoff for them and the slab. Atoms count as bonded within 1.22 times the sum of their covalent radii plus 0.1 Å, and hollows of different stacking aren't told apart. Wavenumbers are with the slab held still, so by the reduced mass the stretch of a bond to one of its atoms is too low, by up to about half where that atom is much the lighter.", "search": "The learned potential PET-MAD relaxed 112 starts, which were made by docking it at random sites. It then tried 96 changes to the lowest. Another learned potential relaxed 144 more starts. DFT relaxed 5 of the proposed structures.", "known_errors": ["Against 9 binding energies of H, O and small molecules on Ru, Rh and Ir, derived from measurements, the mean absolute error was 0.33 eV (29% of the mean size) in rev-vdW-DF2, 0.49 (43%) in r²SCAN+rVV10, 0.33 (29%) in optB88-vdW and 0.29 (25%) in RPBE. In rev-vdW-DF2, all of them were too strong. RPBE's error is mostly that of NH₃ and two alkanes, which it binds too weakly or not at all. In rev-vdW-DF2, 7 differences between them of over 0.2 eV (0.61 on average) were 25% off, and 100% had the right sign. So rev-vdW-DF2 missed our pass mark (0.2 eV and 25%, with differences under 50% off and 85% right in sign). Trends between faces are barely tested. No measured case had a halogen, a precursor or a large ligand, or was on Mo or a compound.", "In all 26 whole reactions that were checked against tabulated enthalpies (of metal halides, carbonyls and RuO₄), all four methods put the way from the gaseous precursor to the film too far uphill, by a mean 1.6 to 1.9 eV a molecule (47% to 57% of the mean size). Their spread doesn't show this error, and how it's shared among the steps is unknown.", "A random 75 early fragments were searched again, about three times as hard and from another seed. In rev-vdW-DF2 that found a state over 0.1 eV lower (3% of a mean formation energy) in 6 of them, by at most 0.8 eV. The larger ones among them had had about 50 to 65 starts on PET-MAD, where later ones have 112."], "first_starts_that_became_something_else_on_PET-MAD": {"Ta(NH)Br2* + Br* + H*": 43, "Ta(NH)Br3* + H*": 31, "Ta(NH)Br2* + HBr*": 7, "Ta(NH)Br* + 2 Br* + H*": 5, "others": 12}, "formation_energy_eV": {"reaction": "Ta(solid) + 3 HBr(g) + NH3(g) → Ta(HBr)(NH)Br2* + 2 H2(g)", "rev-vdW-DF2": -6.05, "r²SCAN+rVV10": -6.55, "optB88-vdW": -6.4, "RPBE": -4.45, "range": "2.10 eV, 36% of their mean size (0.50 eV without RPBE)", "signs": "agree"}, "in_rev-vdW-DF2": {"bonded": "Ta to 1 N and 4 Ta; Br to 1 Ta; N to 2 Ta", "bonds_to_the_slab_Å": {"Ta1–N(s)": [2.13], "Ta1–Ta(s)": [2.8, 2.99, 3.34, 3.39], "Br4–Ta(s)": [2.69], "N6–Ta(s)": [2.16, 2.34]}, "own_bonds_Å": {"Ta1–Br2": 3.08, "Br2–H3": 1.48, "Ta1–Br4": 2.59, "Ta1–Br5": 2.57, "Ta1–N6": 2.04, "N6–H7": 1.03}, "bader_charge_e": -0.63, "bader_charges_e": {"Ta1": 1.56, "Br2": -0.22, "H3": 0.2, "Br4": -0.55, "Br5": -0.54, "N6": -1.44, "H7": 0.37}, "work_function_eV": {"clean": 4.28, "with_it": 4.01}, "d_band_centre_of_the_bonded_atoms_when_clean_eV": 0.9, "largest_move_of_a_slab_atom_Å": 0.18, "wavenumbers_cm-1": "27 34 36 48 58 74 101 111 134 155 182 205 264 328 385 489 543 746 853 2010 3320", "poses_and_their_eV_above_it_on_the_structures_mesh": [["Ta to 1 N and 4 Ta; Br to 1 Ta; N to 2 Ta", 0.0], ["Ta to 2 N and 4 Ta; Br to 1 Ta (×2); N to 2 Ta", 0.05], ["Ta to 2 N and 4 Ta; Br to 1 Ta (×2); N to 2 Ta", 0.35]], "structure_Å": "Ta1 0.00 0.00 1.35; Br2 -0.79 0.92 4.19; H3 0.64 1.23 3.92; Br4 -1.22 -2.16 2.10; Br5 2.19 0.87 2.37; N6 -1.43 1.39 0.91; H7 -2.08 1.73 1.63; Ta(s) 0.82 0.27 -1.31; Ta(s) -2.63 0.28 -0.77; Ta(s) -0.53 -2.29 -0.50; Ta(s) -0.49 2.74 -0.48; N(s) 1.19 -1.27 0.12"}, "doubts": ["Some of these results are doubtful; see the notes after them."], "notes_on_the_results": {"doubts": ["In DFT 1 of its 5 starts didn't stay whole, and the lowest of those became Ta(NH)Br2* + HBr*, so this minimum may be a high and short-lived one, whose energy is no guide to how strongly the face binds it."]}, "run_times": ["a search for a fragment's poses with the learned potential PET-MAD (103 atoms): 747 s on 16 vCPUs (Intel Xeon).", "relaxations with a learned potential, and not DFT (103 atoms): 32 s on one shared H100.", "rev-vdW-DF2 relaxation of a slab, 6 runs (96 to 103 atoms): 72 to 1,106 s each on 16 vCPUs (AMD EPYC, Intel Xeon).", "rev-vdW-DF2 single point on a slab, with a search for lower electronic states, 4 runs (96 to 103 atoms): 88 to 1,690 s each on 16 vCPUs (AMD EPYC, Intel Xeon).", "r²SCAN+rVV10 single point on a slab, with a search for lower electronic states, 2 runs (96 to 103 atoms): 280 to 361 s each on 16 vCPUs (AMD EPYC, Intel Xeon).", "optB88-vdW single point on a slab, with a search for lower electronic states, 2 runs (96 to 103 atoms): 127 to 227 s each on 16 vCPUs (AMD EPYC, Intel Xeon).", "RPBE single point on a slab, with a search for lower electronic states, 2 runs (96 to 103 atoms): 103 to 104 s each on 16 vCPUs (AMD EPYC, Intel Xeon).", "rev-vdW-DF2 force constants of an adsorbate by finite differences in the DFT code, 2 runs (103 atoms): 524 to 788 s each on 16 vCPUs (AMD EPYC, Intel Xeon)."]}